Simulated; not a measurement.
{"formula": "K2WO4", "space_group": "C2/m", "property": "Bader charges", "method": {"name": "r²SCAN, with Bader's analysis of the density", "program": "our DFT code", "known_error": "In our tests on over 100 crystals, our DFT code's and VASP's mean charges of an element differed by 0.01 e in the median, and by about 0.3 e at most, in perchlorates, where our DFT code's match a calculation with all the electrons."}, "notes": ["A Bader charge is not an oxidation state: in a salt it's usually smaller, and in an alloy it also counts how the atoms share the space.", "Our own script averages the atoms' charges, and gives any maximum of the density on a bond between two like atoms of a non-metal or metalloid to those atoms.", "The values leave out spin–orbit coupling.", "The remaining notes are on the crystal's structure and ground state.", "In a wide-gap oxide of Ti, V, Nb, Ta, Mo or W, the gap in r²SCAN is typically 0 to 15% below the measured edge of absorption, by our tests."], "structure": {"cell": {"a": 12.377, "b": 6.088, "c": 7.536, "beta": 115.78}, "sites": [["K", "4i", 0.0084, 0, 0.2337], ["K", "4i", 0.3448, 0, 0.2528], ["W", "4i", 0.3244, 0, 0.774], ["O", "4i", 0.1674, 0, 0.6158], ["O", "4i", 0.4125, 0, 0.6394], ["O", "8j", 0.1424, 0.2615, 0.0749]], "relaxed_in": "r²SCAN", "starting_structure": "a measured one from the Crystallography Open Database"}, "values": {"mean_charges_e": {"K": 0.88, "W": 2.87, "O": -1.16}, "mean_basin_volumes_Å3": {"K": 19.8, "W": 12.1, "O": 19.0}}, "ground_state": {"method": "r²SCAN", "program": "our DFT code", "energy_above_hull_meV_per_atom": 0, "magnetic_order": "none"}, "run_times": {"this_property": ["Our DFT code, r²SCAN single point with Bader charges (14 atoms, 180 k-points): 8 s on 16 vCPUs (AMD EPYC)."]}}